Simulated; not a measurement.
{"formula": "SnTa3Te6", "space_group": "P6_3/mcm", "property": "optical response and colour of a metal", "method": {"name": "r²SCAN+rVV10", "program": "dft", "known_error": "In our tests on 21 metals, its reflectance near 633 nm missed the measured one by 4 percentage points in the median, but by 19 to 28 in copper, TiN and AuAl₂, and in an earlier test by 38 in VN."}, "notes": ["The spectrum is that of independent particles, without local fields or spin–orbit coupling. The free electrons' damping isn't calculated, but taken as 0.1 eV. The transitions between bands are smeared by 0.1 eV, and their lifetimes, which would smooth peaks and dips, are left out.", "A reflectance is a flat surface's at normal incidence, and the colour is that of its mirror reflection in daylight. They and ε are means over polarisations. The film is free-standing and has that mean ε, and the sunlight is AM1.5G. The sphere is far smaller than the wavelength, and a value for a range is a mean over photon energy. The dip is the lowest clear local minimum from 390 to 750 nm, and its place is only rough.", "The lowest plasmon is taken as the first energy at which ε₁ rises through zero with an ε₂ under 2, or under 5 if that zero is sharp. The strongest peak of energy loss can lie far higher. Over 8 eV ε₁ often grazes zero, so the plasmon can be many eV wide, and another zero could have counted. Its energy hasn't been tested against measurement."], "values": {"unscreened_plasma_energy_of_free_electrons_eV": 1.97, "least_unscreened_plasma_energy_over_polarisations_eV": 1.24, "polarisation_of_plasmon_and_onset": "across c", "lowest_plasmon_eV": 17.8, "interband_onset_eV": null, "reflectance_percent": {"450 nm": 39, "550 nm": 39, "633 nm": 39, "650 nm": 39}, "permittivity_at_633_nm": {"ε1": 11, "ε2": 10}, "dip_in_reflectance": {"wavelength_nm": 400, "reflectance_percent": 36}, "interband_ε2": {"0.5 eV": 4.3, "0.75 eV": 1.6, "1 eV": 1.1, "1.25 eV": 3.2, "1.5 eV": 12, "2 eV": 10, "3 eV": 11, "5 eV": 9.6}, "colour_CIELAB": {"L*": 69, "a*": -3, "b*": 0, "C*": 3}, "sunlight_absorbed_by_an_opaque_piece_percent": 61, "daylight_through_a_10_nm_film_percent": 34, "width_of_hyperbolic_range_eV": 0.0, "absorption_of_a_small_sphere_in_water_um2_per_um3": {"400 to 700 nm": 9.5, "700 to 1350 nm": 2.1}, "mean_interband_ε2_from_800_to_2500_nm": 3.9}, "structure": {"cell": {"a": 6.443, "c": 15.98}, "sites": [["Sn", "2b", 0, 0, 0], ["Ta", "2a", 0, 0, 0.25], ["Ta", "4c", "1/3", "2/3", 0.25], ["Te", "12k", 0.3382, 0, 0.1382]], "relaxed_in": "r²SCAN+rVV10", "starting_structure": "a guess, made by putting other elements into another crystal's structure, and relaxing or resizing it with learned potentials"}, "ground_state": {"method": "r²SCAN+rVV10", "program": "dft", "energy_above_hull_meV_per_atom": 73, "magnetic_order": "none"}, "notes_on_the_results": {"notes": ["The free electrons' plasma energy is 1.97 eV (2.2 across c and 1.2 along c). The plasmon is given for light polarised across c, where the crystal conducts best. That polarisation's ε₁ first rises through zero at 0.61 eV, but with an ε₂ of 4.2 that is too damped to count as a plasmon. With such a loss a zero counts only if its width is under a fifth of its energy, and this one's width is 0.17 eV, which depends on the assumed damping. The lowest zero that is sharp, or has little loss, is the plasmon at 17.80 eV.", "Up to 8 eV, the mean ε₂ of the transitions between bands has local peaks of 14 at 1.6 eV, 15 at 2.5 eV and 18 at 3.7 eV. For light polarised across c, the ε₂ of the transitions between bands is already over 1 at 0.3 eV, the lowest energy that is looked at, so no onset is given. But it falls under 1 higher up. Counting only energies below 5 eV, it stays there longest from 0.67 eV, and that stretch ends at 1.11 eV. A clear window, in which it stays under 1 just above the plasmon, is looked for only where the plasmon lies under 5 eV.", "At 633 nm, depending on the polarisation, it reflects 38% across c and 40% along c, a contrast of 2 points.", "Between 0.5 and 5 eV, a small sphere of it in water absorbs with its most prominent peak at 0.58 eV, where its cross-section for each volume is 7.5 μm² per μm³ and ε is −1.5 + 5.2i for the polarisation that absorbs most. By 5 eV that cross-section has risen further, to 54. The sphere's plasmon needs ε₁ near −3.5 and a small ε₂.", "From 4.25 eV to 4.55 eV, ε₁ is negative for one polarisation and positive for another, and that is the widest of several such stretches. But to count as hyperbolic it has to be larger in size than ε₂ in both, and no such range is 0.05 eV wide. Within that stretch it comes nearest at 4.44 eV, where ε is −1.8 + 12i across c and 2.8 + 19i along c."]}, "run_times": {"this_property": ["r²SCAN+rVV10 single point with independent-particle optics (20 atoms, 147 k-points, 335 bands, k·p interpolation between the k-points): 45 s on 16 vCPUs (AMD EPYC)."]}}